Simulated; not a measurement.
{"formula": "CeGa", "space_group": "Cmcm", "property": "relaxed structure and formation energy", "method": {"name": "r²SCAN", "program": "dft", "known_error": "On alloys and other crystals with few anions or none in our tests, it missed measured formation enthalpies by 0.05 eV per atom and volumes by 1.5% on average."}, "notes": ["A learned potential took the relaxation's first steps, and DFT finished it. No distortion of lower symmetry was looked for, except any that an order of spins or orbitals brings, so the crystal may be unstable against one.", "The hull is built from a list of measured and predicted phases of these elements, in the same method. Most of those were relaxed by a learned potential and then loosely by DFT, which in a few left the potential's cell as it was.", "The states at the Fermi level are averaged over about 0.1 eV.", "The formation energy is relative to fcc Ce and α-Ga.", "The relaxed crystal is itself among the listed phases, one from the Materials Project.", "r²SCAN leaves the 4f electron of trivalent Ce at the Fermi level, which can make an insulator a metal. A partly filled 4f shell has several states in r²SCAN, and a calculation can end in one that is up to 0.1 eV per atom above the lowest.", "r²SCAN can give a metal moments that are too large, or that the real one lacks, and can choose the wrong order.", "The moment on Ce is the spin alone, without the orbital moment, which opposes the spin and is usually larger."], "caution": "Some of these results are doubtful; see the notes after them.", "values": {"formation_energy_eV_per_atom": -0.619, "energy_above_hull_meV_per_atom": 0, "cohesive_energy_eV_per_atom": 4.02, "band_gap_eV": 0.0, "states_at_fermi_level_per_eV_per_atom": 1.07, "unenhanced_sommerfeld_coefficient_mJ_per_K2_per_mol_of_atoms": 2.52, "density_g_per_cm3": 6.61, "volume_Å3_per_atom": 26.35, "magnetic_order": "ferromagnetic", "kind_of_order_is_decided_in_this_method": false, "net_moment_μB_per_formula_unit": 1.24, "dimensions_of_bonding": 3, "is_polar": false, "nearest_neighbours_Å": {"Ga–Ga": 2.59, "Ce–Ga": 3.17}, "neighbours": {"Ce": "7 Ga (4 at 3.17 and 3 at 3.26 Å) and 6 Ce (2 at 3.83 and 4 at 3.91 Å)", "Ga": "2 Ga at 2.59 Å (107° apart) and 7 Ce (4 at 3.17 and 3 at 3.26 Å)"}, "lowest_mixture_of_other_formulas": [{"formula": "CeGa2", "space_group": "I4_1/amd", "share_of_atoms": 0.5, "formation_energy_eV_per_atom": -0.733, "structure_is_by_analogy": true}, {"formula": "Ce2Ga", "space_group": "Pnma", "share_of_atoms": 0.5, "formation_energy_eV_per_atom": -0.448, "structure_is_from": "OQMD"}], "energy_above_that_mixture_meV_per_atom": -28}, "structure": {"cell": {"a": 4.478, "b": 11.274, "c": 4.176}, "sites": [["Ce", "4c", 0, 0.1423, 0.25], ["Ga", "4c", 0, 0.4319, 0.25]], "relaxed_in": "r²SCAN", "before_relaxation": {"source": "a calculated one from the Materials Project", "space_group": "Cmcm", "cell": {"a": 4.459, "b": 11.306, "c": 4.179}, "sites": [["Ce", "4c", 0, 0.1434, 0.25], ["Ga", "4c", 0, 0.4326, 0.25]]}}, "notes_on_the_results": {"notes": ["Learned potentials relaxed some other structures of this formula and put them higher, and DFT didn't calculate them, so one may still be lower. Of those with another symmetry than this one, the nearest are in space groups Pnma, I4/mmm and P4/mmm, and are estimated to lie about 10, 30 and 65 meV per atom higher.", "The magnetic order is undecided, since the lowest states are too close to rank with confidence."]}, "run_times": {"relaxation_and_ground_state": ["r²SCAN single point, 10 runs: from 13 s (4 atoms, 400 k-points, light settings) to 86 s (8 atoms, 200 k-points, spin-polarised, light settings) on 4 vCPUs (AMD EPYC), summing to 6.7 min.", "r²SCAN single point, 7 runs (spin-polarised): from 24 s (8 atoms, 288 k-points, light settings) to 1.8 min (16 atoms, 160 k-points, light settings) on 16 vCPUs (AMD EPYC), summing to 6.7 min.", "r²SCAN relaxation, 3 runs (spin-polarised): from 57 s (8 atoms, 196 k-points, 4 steps) to 2.7 min (4 atoms, 2,048 k-points, 4 steps) on 16 vCPUs (AMD EPYC), summing to 4.9 min.", "r²SCAN single point with band energies (4 atoms, 2,048 k-points, bands at 351 k-points, spin-polarised): 63 s on 16 vCPUs (AMD EPYC).", "Together these used 3.8 vCPU-hours."]}}